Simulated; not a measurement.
{"formula": "K3La2ThS6", "space_group": "C2/m", "property": "relaxed structure and formation energy", "method": {"name": "r²SCAN+rVV10", "program": "our DFT code"}, "notes": ["A learned potential took the relaxation's first steps, and DFT finished it. No distortion of lower symmetry was looked for, except any that an order of spins or orbitals brings, so the crystal may be unstable against one.", "The values with spin–orbit coupling rest on a further run, with no atom moved. All the others leave it out. In our tests on ThN and ThTe, the coupling raised the formation energy by 0.01 eV per atom in our DFT code, but by 0.06 and 0.03 in VASP.", "The hull is built from a list of measured and predicted phases of these elements, in the same method. Most of those were relaxed by a learned potential and then loosely by DFT, which in a few left the potential's cell as it was.", "In our tests the cohesive energies of Th to Cm missed by up to 1 eV per atom.", "The states at the Fermi level are averaged over about 0.1 eV.", "A label such as K1 counts that element's sites, in the structure's order.", "The formation energy is relative to bcc K, double hcp La, fcc Th and orthorhombic S₈.", "Our list of phases has no other structure of this formula, so none was compared.", "Thorium has no stable isotope, so this crystal is radioactive."], "structure": {"cell": {"a": 18.947, "b": 4.204, "c": 8.762, "beta": 106.28}, "sites": [["K", "2a", 0, 0, 0], ["K", "4i", 0.3311, 0, 0.6661], ["La", "4i", 0.3331, 0, 0.1638], ["Th", "2c", 0, 0, 0.5], ["S", "4i", 0.1544, 0, 0.5961], ["S", "4i", 0.1738, 0, 0.0662], ["S", "4i", 0.4951, 0, 0.2779]], "relaxed_in": "r²SCAN+rVV10", "before_relaxation": {"source": "a calculated one from the Alexandria database", "space_group": "C2/m", "cell": {"a": 19.17, "b": 4.226, "c": 8.878, "beta": 106.86}, "sites": [["K", "2a", 0, 0, 0], ["K", "4i", 0.3316, 0, 0.6671], ["La", "4i", 0.3332, 0, 0.1642], ["Th", "2c", 0, 0, 0.5], ["S", "4i", 0.1535, 0, 0.5979], ["S", "4i", 0.1749, 0, 0.0634], ["S", "4i", 0.4941, 0, 0.2801]]}}, "values": {"formation_energy_eV_per_atom": -2.109, "energy_above_hull_meV_per_atom": 30, "cohesive_energy_eV_per_atom": 5.11, "band_gap_eV": 0.0, "states_at_fermi_level_per_eV_per_atom": 0.4, "unenhanced_sommerfeld_coefficient_mJ_per_K2_per_mol_of_atoms": 0.94, "density_g_per_cm3": 4.06, "volume_Å3_per_atom": 27.92, "magnetic_order": "none", "formation_energy_with_spin_orbit_eV_per_atom": -2.109, "band_gap_with_spin_orbit_eV": 0.0, "states_at_fermi_level_with_spin_orbit_per_eV_per_atom": 0.39, "dimensions_of_bonding": 3, "is_polar": false, "nearest_neighbours_Å": {"Th–S": 2.81, "La–S": 2.89, "K–S": 3.17}, "neighbours": {"K1": "6 S (2 at 3.18 and 4 at 3.24 Å) [KS₆ octahedron, angles 81 to 99°]", "K2": "6 S at 3.17 to 3.23 Å [KS₆ octahedron, angles 79 to 99°]", "La": "6 S at 2.89 to 2.95 Å [LaS₆ octahedron, angles 84 to 95°]", "Th": "6 S (2 at 2.81 and 4 at 2.85 Å) [ThS₆ octahedron, angles 85 to 95°]", "S1": "1 Th at 2.81 Å, 2 La at 2.94 Å and 3 K (2 at 3.18 and 1 at 3.23 Å)", "S2": "3 La (2 at 2.89 and 1 at 2.90 Å) and 3 K (2 at 3.17 and 1 at 3.18 Å)", "S3": "2 Th at 2.85 Å, 1 La at 2.95 Å and 3 K (1 at 3.19 and 2 at 3.24 Å)"}, "lowest_mixture_of_other_formulas": [{"formula": "KLaS2", "space_group": "R-3m", "share_of_atoms": 0.667, "formation_energy_eV_per_atom": -2.205, "structure_is_from": "the Materials Project"}, {"formula": "K2ThS3", "space_group": "C2/m", "share_of_atoms": 0.25, "formation_energy_eV_per_atom": -1.986, "structure_is_from": "Alexandria"}, {"formula": "ThS", "space_group": "Fm-3m", "share_of_atoms": 0.083, "formation_energy_eV_per_atom": -2.076, "structure_is_from": "the Materials Project"}], "energy_above_that_mixture_meV_per_atom": 30}, "notes_on_the_results": {"notes": ["Through its 6 S, La shares edges with 4 La and 2 Th. Through its 6 S, Th shares edges with 4 La and 2 Th. That count leaves out K.", "No lower state came from starting with parallel spins.", "Its Fermi level lies about 0.4 eV above a gap of about 2.8 eV, with 1 electron between them for every 12 atoms."], "on_the_method": {"known_error": "On compounds with a large volume per atom in our tests, it missed measured formation enthalpies by 0.06 eV per atom and volumes by 1.7% on average. Its competing phases and elements may have used any of our builds. Put on one zero, their energies agreed within 0.13 meV per atom in nine of ten, but about one magnetic run in fifty ended in another state."}}, "run_times": {"relaxation_and_ground_state": ["The learned potential PET-MAD, first guess at the structure, which DFT may not use (12 atoms): 22 s on 4 vCPUs (Intel Xeon).", "Our DFT code, r²SCAN+rVV10 single point (12 atoms, 36 k-points, spin-polarised): 39 s on 4 vCPUs (Intel Xeon).", "Our DFT code, r²SCAN+rVV10 single point, 4 runs (12 atoms): from 5 s (96 k-points, light settings) to 20 s (288 k-points) on 16 vCPUs, summing to 48 s.", "Our DFT code, r²SCAN+rVV10 relaxation (12 atoms, 135 k-points, 5 steps): 21 s on 16 vCPUs (Intel Xeon).", "Our DFT code, r²SCAN+rVV10 single point with band energies (12 atoms, 160 k-points, bands at 204 k-points): 43 s on 16 vCPUs (Intel Xeon).", "Our DFT code, r²SCAN+rVV10 single point with density of states (12 atoms, 80 k-points, 640-point k-mesh for the density of states): 17 s on 16 vCPUs (Intel Xeon).", "Our DFT code, r²SCAN+rVV10+SOC single point with density of states (12 atoms, 80 k-points, 640-point k-mesh for the density of states): 56 s on 16 vCPUs (Intel Xeon).", "Together these used 53 vCPU-minutes."]}}